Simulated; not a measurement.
{"formula": "Ba2As2S5", "space_group": "Pca2_1", "property": "band gap", "method": {"name": "HSE06, without phonons or spin–orbit coupling, but for the values that name the coupling", "program": "dft", "known_error": "In our tests on 150 semiconductors to which it gave 1 to 4 eV, HSE06 missed the measured gap by 0.3 eV on average, and was up to about 1 eV too narrow in ionic ones."}, "notes": ["HSE06's band edges were sought on its k-mesh, at points where the ground state's bands lie at or near their edges, and where its own levels pointed to a narrower gap. So a place that symmetry doesn't fix is usually taken from those bands, and is only rough.", "Coordinates of k are in the reciprocal axes of the conventional cell."], "structure": {"cell": {"a": 17.268, "b": 9.254, "c": 11.926}, "sites": [["Ba", "4a", 0.0734, 0.0032, 0], ["Ba", "4a", 0.0751, 0.5061, 0.0117], ["Ba", "4a", 0.1756, 0.5007, 0.346], ["Ba", "4a", 0.1777, 0.9878, 0.3533], ["As", "4a", 0.0062, 0.7211, 0.274], ["As", "4a", 0.1269, 0.1415, 0.66], ["As", "4a", 0.13, 0.7728, 0.7016], ["As", "4a", 0.2403, 0.2731, 0.0832], ["S", "4a", 0.0042, 0.5171, 0.7626], ["S", "4a", 0.0385, 0.9518, 0.7289], ["S", "4a", 0.052, 0.7482, 0.4505], ["S", "4a", 0.0734, 0.2093, 0.4968], ["S", "4a", 0.1168, 0.7615, 0.1789], ["S", "4a", 0.1317, 0.2359, 0.1785], ["S", "4a", 0.1811, 0.7553, 0.8738], ["S", "4a", 0.1968, 0.2462, 0.9045], ["S", "4a", 0.2124, 0.9464, 0.6192], ["S", "4a", 0.2427, 0.508, 0.5968]], "relaxed_in": "r²SCAN+rVV10", "starting_structure": "a measured one from the Crystallography Open Database"}, "values": {"band_gap_eV": 2.01, "gap_type": "direct", "valence_top_at": "near k = (0, 0.5, 0.47)", "conduction_bottom_at": "near k = (0, 0.5, 0.47)", "least_direct_gap_eV": 2.01, "band_gap_with_spin_orbit_eV": 2.01}, "measured": ["Measured: band gap 2.02 eV (powder, diffuse reflectance)."], "ground_state": {"method": "r²SCAN+rVV10", "program": "dft", "energy_above_hull_meV_per_atom": 0, "band_gap_eV": 1.52, "magnetic_order": "none"}, "notes_on_the_results": {"notes": ["Spin–orbit coupling doesn't change the gap in r²SCAN on this structure, and so is taken not to change HSE06's."]}, "run_times": {"this_property": ["HSE06 single point with band energies (72 atoms, 4 k-points, bands at 3 k-points): 2.7 min on 32 vCPUs (AMD EPYC).", "r²SCAN single point, 2 runs (72 atoms): 26 s (8 k-points) and 51 s (24 k-points) on 16 vCPUs (AMD EPYC).", "r²SCAN single point with band energies, 3 runs (72 atoms, 8 k-points): from 1.7 min (bands at 22 k-points) to 3.2 min (bands at 34 k-points) on 16 vCPUs (AMD EPYC), summing to 6.7 min.", "r²SCAN+SOC single point with band energies (72 atoms, 8 k-points, with a search for the band edges over many further k-points): 30 min on 16 vCPUs (AMD EPYC).", "Together these used 11 vCPU-hours.", "Of these, the runs added for a study of the band edges with spin–orbit coupling (methods run: r²SCAN, r²SCAN+SOC) used 10 vCPU-hours.", "A calculation may also rest on runs that weren't added for it."]}}